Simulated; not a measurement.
{"formula": "BaPdPtSn", "space_group": "R3m", "property": "plasma frequency and Fermi velocity", "method": {"name": "r²SCAN", "program": "The DFT code and BoltzTraP2 26.3.1", "known_error": "In our tests on 28 metals, its plasma frequencies missed the measured ones by 13% in the median and were mostly too high, most of all in the magnets Fe and FeSn, at 1.7 and 2.6 times the measured."}, "notes": ["BoltzTraP2 interpolated the bands from 1465 irreducible k-points. The sums over the Fermi surface are at 300 K, without spin–orbit coupling. The plasma frequency is Drude's, unscreened. All electrons are taken to have one mean free path λ, which isn't calculated. Correlations that make electrons heavier are left out."], "structure": {"cell": {"a": 4.616, "c": 16.836}, "sites": [["Ba", "3a", 0, 0, 0], ["Pd", "3a", 0, 0, 0.1951], ["Pt", "3a", 0, 0, 0.803], ["Sn", "3a", 0, 0, 0.4968]], "relaxed_in": "r²SCAN", "starting_structure": "a calculated one from the Alexandria database"}, "values": {"plasma_frequency_eV": 5.48, "rms_fermi_velocity_1e5_m_per_s": 7.49, "resistivity_times_mean_free_path_1e-16_ohm_m2": 13.3, "lowest_plasma_frequency_eV": 1.72, "highest_plasma_frequency_eV": 6.6, "resistivity_times_mean_free_path_along_best_axis_1e-16_ohm_m2": 9.27, "resistivity_times_mean_free_path_along_worst_axis_1e-16_ohm_m2": 103}, "ground_state": {"method": "r²SCAN", "program": "dft", "energy_above_hull_meV_per_atom": 30, "magnetic_order": "none"}, "notes_on_the_results": {"notes": ["The plasma frequency is 6.60 eV in the ab plane and 1.72 along c, with a root mean square of 5.48. On their own k-mesh, these sums have 0.53 states per eV and atom at the Fermi level.", "The resistivity times λ is 9.27 × 10⁻¹⁶ Ω m² in the ab plane and 103 along c, with a harmonic mean of 13.3."]}, "run_times": {"this_property": ["r²SCAN single point with band energies, 5 runs (4 atoms, 500 k-points): from 24 s (bands at 80 k-points) to 49 s (bands at 320 k-points) on 4 vCPUs (AMD EPYC), summing to 3.0 min.", "r²SCAN single point with band energies, 2 runs (4 atoms, 500 k-points): 16 s (bands at 550 k-points) and 16 s (bands at 1,465 k-points) on 16 vCPUs (AMD EPYC).", "BoltzTraP2, band interpolation and Boltzmann transport, 4 runs (4 atoms, 2 bands): from 6 s (80 irreducible k-points) to 15 s (1,465 irreducible k-points) on 4 vCPUs (AMD EPYC), summing to 34 s.", "Together these used 23 vCPU-minutes."]}}